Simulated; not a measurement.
{"title": "SiH₃* + H* → SiH₂* + H₂(g), at neighbouring atoms of two dimers in one row (Ge–SiH₃ and Ge–H) on otherwise H-covered Si(001)-2×1", "sort": "elimination from an adsorbed fragment", "process": "epitaxy on Si from the vapour, or its doping, pretreatment or contamination", "equation": "SiH₃* + H* → SiH₂* + H₂(g)", "surface": "H-covered Si(001)-2×1: rows of dimers, eight to a cell. Each dangling bond bears H, except at the reacting site. The site is neighbouring atoms of two dimers in one row (Ge and Ge), of which the first bears SiH₃ and the second H. In the equation, * marks a group on the surface.", "series": [{"series": "elimination from an adsorbed fragment, as the site's atoms change (reaction: SiH₃* + H* → SiH₂* + H₂(g); crystal: Si; face: (001)-2×1; cover of the other sites: H; site: neighbouring atoms of two dimers in one row)", "what_changes": "the site's atoms", "here": "at neighbouring atoms of two dimers in one row (Ge–SiH₃ and Ge–H)"}, {"series": "elimination from an adsorbed fragment, as the site changes (reaction: SiH₃* + H* → SiH₂* + H₂(g); crystal: Si; face: (001)-2×1; cover of the other sites: H; site's atoms: Ge and Ge)", "what_changes": "the site", "here": "at neighbouring atoms of two dimers in one row (Ge–SiH₃ and Ge–H)"}, {"series": "elimination from an adsorbed fragment, as the reaction changes (crystal: Si; face: (001)-2×1; cover of the other sites: H; site: neighbouring atoms of two dimers in one row; site's atoms: Ge and Ge)", "what_changes": "the reaction", "here": "SiH₃* + H* → SiH₂* + H₂(g), at neighbouring atoms of two dimers in one row (Ge–SiH₃ and Ge–H)"}], "method": {"slab": "The slab has 7 atomic layers, and was built at the bulk's r²SCAN+rVV10 lattice constants. Its lowest two layers are held, as is the underside's ending of H. The top's reconstruction and cover were chosen, and weren't tested against others. For this record DFT relaxed all but the 64 held atoms of the slab's 163 (Ge₂Si₁₁₁H₅₀), in a periodic cell of 15.37 by 15.37 Å at 90° (2.36 nm²) that is 25 Å high.", "dft": "Plane-wave PAW DFT in our DFT code, with a cutoff of 510 eV (around which the plane waves fade out), the single k-point (0.25, 0.25), Gaussian smearing of 0.02 eV and a dipole correction. Each gas is one molecule in a box, at the same cutoff. Structures were converged on r²SCAN+rVV10's own forces, to 0.03 eV/Å unless a doubt says otherwise, by our optimiser, in which a learned potential only chooses the next point. Each energy is then a single point with a search for lower electronic states, magnetic ones included. The values in HSE06-D3(BJ), rev-vdW-DF2 and RPBE are such single points on r²SCAN+rVV10's structures, and not those methods' own minima or saddles. RPBE has no dispersion term, so can put a state that dispersion binds, as it does a large adsorbed molecule, far too high.", "search": "Paths were searched with the potential PET-MAD (PET-MAD-S 1.6, learned from r²SCAN without spin), with D3(BJ) added. From 6 choices of reacting atoms it relaxed 95 poses with the bonds half made, tried to climb from 5 of them to saddles, and drove the bonds from 10 other starts, and found 11 paths, repeats included. The choices were of these sorts: the group's H leaves with the other site's H; the group's H leaves with the other site's H, and its Si atom bonds to that site. 3 of the lowest paths were then tried in DFT. The record gives one that runs downhill from the gas if there is one, and otherwise the lowest, preferring those without side reactions. Each saddle has a negative curvature in DFT, and was followed down on both sides. A lower path, or another reaction altogether, may exist.", "clusters": "A value “on a cluster” is the slab's in HSE06-D3(BJ), plus the named method's less HSE06-D3(BJ)'s on H14Ge2Si4, which is cut from each structure around the reacting atoms, with H on its 9 cut bonds. A gas is its own cluster. Those runs are our DFT code's, all-electron and scalar-relativistic, with the functionals in x2c-TZVPPall with added diffuse functions, and with no counterpoise correction. CCSD(T) is on restricted Hartree–Fock orbitals, with a frozen core and frozen natural orbitals, in x2c-TZVPPall, and MP2 adds the step to x2c-QZVPPall with diffuse functions, without extrapolating. Whatever the cluster leaves out, such as most of a molecule's binding by dispersion, stays the hybrid's. As a test of the cut, the change from r²SCAN+rVV10 to HSE06-D3(BJ) in the reaction energy differs by 0.03 eV between cluster and slab, or 2% of that value.", "zero_point_terms": "They are harmonic, from the vibrations of 11 atoms at and around the reacting bonds, with all the others held. Each is for r²SCAN+rVV10's own states, and needn't suit a method whose value is between others."}, "known_errors": ["This sort of step hasn't been checked against measurements. Where 17 of our saddles' energies from the gas were set against experiments, mostly for small molecules on silicon and metals, r²SCAN+rVV10 was off by 0.38 eV on average (70% of their mean size), and too low in 16. On the same structures the error was 0.30 eV (55%) in rev-vdW-DF2, 0.28 eV (51%) in RPBE.", "In 94 random steps of this kind, a second search with two to four times the tries found a path more than 0.1 eV lower, or one with no barrier, in 6, where barriers averaged 1.0 eV. Six slower ones hadn't ended, and neither search can find a mechanism that wasn't among its routes.", "On our structures, mostly of non-metals, VASP's single points repeated 133 of r²SCAN+rVV10's barriers to 0.008 eV on average (1% of their mean size), and 159 reaction energies to 0.012 eV (1%). A finer k-mesh moved such values by under 0.01 eV on average (under 1%), and by 0.17 eV at most.", "Energies are electronic ones, extrapolated to no smearing, with no zero-point, thermal or entropy terms and no spin–orbit coupling. They hold for this slab and coverage, and the slab's size wasn't varied for this case."], "reacting_bonds": {"site_and_mechanism": "the group's H leaves with the other site's H, and its Si atom bonds to that site", "bonds_to_form": ["H161–H159", "Si160–Ge15"], "bonds_to_break": ["Si160–H161", "Ge15–H159"]}, "outcome": "One saddle was found on the path.", "values": [{"quantity": "barrier", "definition": "The energy of the saddle less that of the surface before the step.", "eV": {"r²SCAN+rVV10": 2.45, "CCSD(T) on a cluster": null, "HSE06-D3(BJ)": 2.48, "rev-vdW-DF2": 2.34, "RPBE": 2.31, "ωB97M-V on a cluster": null}, "agreement": "The slab's 3 methods with dispersion span 0.14 eV, or 6% of r²SCAN+rVV10's value.", "zero_point_term_to_add_eV": {"r²SCAN+rVV10": -0.14}}, {"quantity": "reverse barrier", "definition": "The energy of the saddle less that of the path's end.", "eV": {"r²SCAN+rVV10": 1.43, "CCSD(T) on a cluster": null, "HSE06-D3(BJ)": 1.46, "rev-vdW-DF2": 1.5, "RPBE": 1.44, "ωB97M-V on a cluster": null}, "agreement": "The slab's 3 methods with dispersion span 0.07 eV, or 5% of r²SCAN+rVV10's value.", "zero_point_term_to_add_eV": {"r²SCAN+rVV10": -0.03}}, {"quantity": "reaction energy", "definition": "The energy of the products apart less that of the surface before the step. It's negative where the step releases energy. The surface after was relaxed from this path's end, and may not be in its lowest form.", "eV": {"r²SCAN+rVV10": 1.06, "CCSD(T) on a cluster": 1.14, "HSE06-D3(BJ)": 1.1, "rev-vdW-DF2": 0.9, "RPBE": 0.85, "ωB97M-V on a cluster": 1.19}, "agreement": "The slab's 3 methods with dispersion agree on the sign, and span 0.20 eV, or 19% of r²SCAN+rVV10's value. RPBE, without dispersion, has the same sign as r²SCAN+rVV10.", "zero_point_term_to_add_eV": {"r²SCAN+rVV10": -0.14}}, {"quantity": "reaction energy before anything leaves", "definition": "The energy of the path's end less that of the surface before the step.", "eV": {"r²SCAN+rVV10": 1.01, "CCSD(T) on a cluster": 1.08, "HSE06-D3(BJ)": 1.02, "rev-vdW-DF2": 0.84, "RPBE": 0.87, "ωB97M-V on a cluster": 1.12}, "agreement": "The slab's 3 methods with dispersion agree on the sign, and span 0.18 eV, or 18% of r²SCAN+rVV10's value. RPBE, without dispersion, has the same sign as r²SCAN+rVV10.", "zero_point_term_to_add_eV": {"r²SCAN+rVV10": -0.1}}, {"quantity": "desorption energy of what leaves", "definition": "The energy of the products apart less that of the path's end. It includes the surface's relaxation afterwards, and no barrier to it was searched for.", "eV": {"r²SCAN+rVV10": 0.04, "CCSD(T) on a cluster": 0.06, "HSE06-D3(BJ)": 0.08, "rev-vdW-DF2": 0.06, "RPBE": -0.03, "ωB97M-V on a cluster": 0.07}, "agreement": "The slab's 3 methods with dispersion agree on the sign, and span 0.04 eV.", "zero_point_term_to_add_eV": {"r²SCAN+rVV10": -0.03}}], "rate_constants": {"about": "log₁₀ of rates in s⁻¹ over one saddle at one site, by harmonic transition-state theory. Each takes its method's energies, and r²SCAN+rVV10's quantum vibrations of the atoms that the zero-point terms cover, with those under 50 cm⁻¹ raised to that. The spread is that of the methods with dispersion. It isn't the whole error, since tunnelling, other paths, anharmonic motion and the other atoms' entropy are left out. None is given where a barrier is too low for the theory, or from a molecule that the method binds by under 3kT. They haven't been checked against measurements, and aren't rates of growth or etching.", "tables": [{"of": "From the surface before the step over the saddle.", "rates": [{"celsius": 400, "log10_per_second": {"r²SCAN+rVV10": -3.1, "HSE06-D3(BJ)": -3.4, "rev-vdW-DF2": -2.3, "RPBE": -2.1}, "spread_in_decades": 1.1}, {"celsius": 600, "log10_per_second": {"r²SCAN+rVV10": 1.1, "HSE06-D3(BJ)": 0.9, "rev-vdW-DF2": 1.7, "RPBE": 1.8}, "spread_in_decades": 0.8}, {"celsius": 800, "log10_per_second": {"r²SCAN+rVV10": 3.7, "HSE06-D3(BJ)": 3.5, "rev-vdW-DF2": 4.2, "RPBE": 4.3}, "spread_in_decades": 0.7}, {"celsius": 1000, "log10_per_second": {"r²SCAN+rVV10": 5.5, "HSE06-D3(BJ)": 5.4, "rev-vdW-DF2": 5.9, "RPBE": 6.0}, "spread_in_decades": 0.5}]}]}, "notes": ["CCSD(T) on a cluster gave no energy for the saddle. A closed shell or a doublet on the cluster can't stand for the slab's spin.", "ωB97M-V on a cluster gave no energy for the saddle. A closed shell or a doublet on the cluster can't stand for the slab's spin."], "states": {"about": "All of these are r²SCAN+rVV10's, unless a key names another method. An atom's number is its place in the cell, and a bonded neighbour is any atom within about 1.3 times the sum of the covalent radii, which at a saddle can be a mere contact. Energies count from the surface before the step, with any arriving gas far away. An imaginary wavenumber is from DFT's curvature along a direction that the optimiser's model gave, so its size is a lower limit. Stiff vibrations are the harmonic ones above 1300 cm⁻¹, of the atoms around the reacting bonds alone. Bader's charges are left out where their basins were doubtful, and on a slab with covalent bonds between like atoms, where their signs can mislead. Löwdin's are on another scale, and are too positive by the electrons that their orbitals miss, as their mean shows. Atoms' moments are Hirshfeld's. A slab's gap and edges are those of the whole thin slab at its k-points, surface states and underside included, so they aren't the material's own. Those points omit Γ, so they can overstate even the slab's gap, and serve only to compare states. Where a molecule has no bound empty level, its LUMO is a state of its box. The dipole is the whole cell's, and is positive where its positive end is on top.", "in_order": [{"state": "the surface before the step", "is": "a minimum", "energy_eV": 0.0, "lengths_Å": {"H161–H159": 4.33, "Si160–Ge15": 4.55, "Si160–H161": 1.49, "Ge15–H159": 1.54}, "stiff_vibrations_per_cm": [2064, 2159, 2204, 2218, 2218], "bonded_neighbours_Å": {"Ge15": "H159 1.54, Si27 2.39, Si31 2.39, Si16 2.45", "H159": "Ge15 1.54", "Si160": "H163 1.48, H162 1.48, H161 1.49, Ge11 2.37", "H161": "Si160 1.49"}, "loewdin_charges_e": {"Ge15": 0.02, "H159": -0.01, "Si160": 0.44, "H161": -0.07, "mean of all atoms": 0.04}, "gap_eV": {"r²SCAN+rVV10": 1.99, "HSE06-D3(BJ)": 2.44}, "band_edges_from_the_vacuum_eV": {"r²SCAN+rVV10": {"highest_filled": -5.36, "lowest_empty": -3.37}, "HSE06-D3(BJ)": {"highest_filled": -5.61, "lowest_empty": -3.17}}, "dipole_e_Å": 0.22}, {"state": "the path's start", "is": "a minimum", "energy_eV": 0.0, "lengths_Å": {"H161–H159": 3.1, "Si160–Ge15": 4.6, "Si160–H161": 1.48, "Ge15–H159": 1.54}}, {"state": "the saddle", "is": "a saddle", "energy_eV": 2.45, "lengths_Å": {"H161–H159": 0.77, "Si160–Ge15": 4.72, "Si160–H161": 2.5, "Ge15–H159": 2.53}, "angles_deg": {"Si160–H161–H159": 148, "Ge15–H159–H161": 136, "H161–Si160–Ge15": 37, "H159–Ge15–Si160": 39}, "imaginary_wavenumber_per_cm": 258, "stiff_vibrations_per_cm": [2160, 2168, 2200, 3758], "bonded_neighbours_Å": {"Ge15": "Si31 2.39, Si27 2.39, Si16 2.45", "H159": "H161 0.77", "Si160": "H163 1.49, H162 1.49, Ge11 2.36", "H161": "H159 0.77"}, "loewdin_charges_e": {"Ge15": -0.05, "H159": 0.02, "Si160": 0.3, "H161": 0.01, "mean of all atoms": 0.04}, "moments_muB": {"cell": 0.0, "Si160": -0.63, "Ge15": 0.47}, "gap_eV": {"r²SCAN+rVV10": 1.01, "HSE06-D3(BJ)": 1.35}, "dipole_e_Å": 0.2}, {"state": "the path's end", "is": "a minimum", "energy_eV": 1.01, "lengths_Å": {"H161–H159": 0.74, "Si160–Ge15": 2.44, "Si160–H161": 3.81, "Ge15–H159": 3.71}, "stiff_vibrations_per_cm": [2152, 2155, 2174, 4403], "bonded_neighbours_Å": {"Ge15": "Si27 2.40, Si160 2.44, Si31 2.45, Si16 2.45", "H159": "H161 0.74", "Si160": "H163 1.49, H162 1.49, Ge15 2.44, Ge11 2.45", "H161": "H159 0.74"}, "loewdin_charges_e": {"Ge15": -0.11, "H159": 0.03, "Si160": 0.39, "H161": 0.04, "mean of all atoms": 0.04}, "gap_eV": {"r²SCAN+rVV10": 1.94, "HSE06-D3(BJ)": 2.39}, "dipole_e_Å": 0.25}, {"state": "the surface after the step", "is": "a minimum", "lengths_Å": {"Si160–Ge15": 2.45}, "stiff_vibrations_per_cm": [2154, 2156, 2176], "bonded_neighbours_Å": {"Ge15": "Si27 2.40, Si160 2.45, Si31 2.45, Si16 2.45", "Si160": "H163 1.49, H162 1.49, Ge11 2.45, Ge15 2.45"}, "loewdin_charges_e": {"Ge15": -0.12, "Si160": 0.39, "mean of all atoms": 0.04}, "gap_eV": {"r²SCAN+rVV10": 1.94, "HSE06-D3(BJ)": 2.39}, "band_edges_from_the_vacuum_eV": {"r²SCAN+rVV10": {"highest_filled": -5.32, "lowest_empty": -3.38}, "HSE06-D3(BJ)": {"highest_filled": -5.56, "lowest_empty": -3.17}}, "dipole_e_Å": 0.24}, {"state": "the leaving gas", "is": "a molecule of H₂", "lengths_Å": {"H161–H159": 0.74}, "stiff_vibrations_per_cm": [4429], "bonded_neighbours_Å": {"H159": "H161 0.74", "H161": "H159 0.74"}, "loewdin_charges_e": {"H159": 0.04, "H161": 0.04, "mean of all atoms": 0.04}, "homo_lumo_gap_eV": {"r²SCAN+rVV10": 10.91, "HSE06-D3(BJ)": 11.49}}]}, "structures": {"about": "Positions in Å of the reacting groups and the atoms that hold them, with the vacuum along +z. The slab is periodic in its plane, so two bonded atoms may be printed a cell apart. The minima and saddles are r²SCAN+rVV10's.", "the path's start": "Ge11 8.39 7.67 15.04; Ge15 8.40 11.54 15.02; Si16 10.84 11.53 15.00; Si27 7.79 9.61 13.76; Si31 7.79 13.48 13.76; H159 7.84 11.55 16.46; Si160 7.60 7.61 17.28; H161 7.97 8.86 17.99; H162 6.13 7.46 17.30; H163 8.22 6.45 17.97", "the saddle": "Ge11 8.40 7.66 15.05; Ge15 8.41 11.56 15.00; Si16 10.86 11.53 14.99; Si27 7.78 9.61 13.77; Si31 7.78 13.50 13.76; H159 7.61 10.68 17.23; Si160 7.57 7.50 17.25; H161 7.54 9.98 17.55; H162 6.13 7.14 17.29; H163 8.36 6.54 18.07", "the path's end": "Ge11 8.39 7.87 15.04; Ge15 8.40 11.35 15.03; Si16 10.84 11.48 14.97; Si27 7.87 9.61 13.48; Si31 7.76 13.41 13.88; H159 6.10 13.36 17.15; Si160 7.59 9.61 16.55; H161 5.88 12.84 17.64; H162 6.10 9.62 16.45; H163 7.95 9.62 17.99"}, "run_times": ["relaxations with the learned potential PET-MAD and D3(BJ) (163 atoms): 63 s on 8 vCPUs (AMD EPYC).", "search for the step's paths with the learned potential PET-MAD and D3(BJ) (163 atoms): 3,770 s on 16 vCPUs (AMD EPYC).", "r²SCAN+rVV10 relaxation in our DFT code, with the learned potential PET-MAD choosing the steps, 2 runs (161 to 163 atoms): 47 to 87 s each on 16 vCPUs (AMD EPYC, Intel Xeon).", "r²SCAN+rVV10 single point in our DFT code, with a search for lower electronic states, 6 runs (161 to 163 atoms): 124 to 324 s each on 16 vCPUs (AMD EPYC).", "r²SCAN+rVV10 search for saddles and their ends in our DFT code, with the learned potential PET-MAD choosing the steps (163 atoms): 4,042 s on 16 vCPUs (AMD EPYC).", "r²SCAN+rVV10 relaxation of a molecule in our DFT code, with the learned potential PET-MAD choosing the steps (2 atoms): 15 s on 8 vCPUs (AMD EPYC).", "r²SCAN+rVV10 single point of a molecule in our DFT code, with a search for lower electronic states (2 atoms): 23 s on 8 vCPUs (AMD EPYC).", "rev-vdW-DF2 single point of a molecule in our DFT code, with a search for lower electronic states (2 atoms): 13 s on 8 vCPUs (AMD EPYC).", "RPBE single point of a molecule in our DFT code, with a search for lower electronic states (2 atoms): 8 s on 8 vCPUs (AMD EPYC).", "HSE06-D3(BJ) single point of a molecule in our DFT code, with a search for lower electronic states (2 atoms): 11 s on 8 vCPUs (AMD EPYC).", "rev-vdW-DF2 single point in our DFT code, with a search for lower electronic states (163 atoms): 92 s on 16 vCPUs (AMD EPYC).", "RPBE single point in our DFT code, with a search for lower electronic states (163 atoms): 68 s on 16 vCPUs (AMD EPYC).", "HSE06-D3(BJ) single point in our DFT code, with a search for lower electronic states (163 atoms): 21 s on one H200.", "rev-vdW-DF2 single points on 3 structures in our DFT code, with a search for lower electronic states (163 atoms): 403 s on 16 vCPUs (AMD EPYC).", "RPBE single points on 3 structures in our DFT code, with a search for lower electronic states (163 atoms): 275 s on 16 vCPUs (AMD EPYC).", "HSE06-D3(BJ) single points on 3 structures in our DFT code, with a search for lower electronic states (163 atoms): 59 s on one H200.", "r²SCAN+rVV10 force constants by finite differences in our DFT code, 4 runs (161 to 163 atoms): 867 to 3,382 s each on 16 vCPUs (AMD EPYC, Intel Xeon).", "r²SCAN+rVV10 force constants by finite differences in our DFT code (2 atoms): 24 s on 8 vCPUs (AMD EPYC).", "single points of a molecule or a capped cluster in HSE06-D3(BJ), ωB97M-V, r²SCAN+rVV10, in a triple-zeta basis, in our DFT code, 4 runs (2 to 20 atoms): 4 to 18 s each on 8 vCPUs (AMD EPYC, Intel Xeon).", "CCSD(T) of a molecule or a capped cluster in a triple-zeta basis, with MP2 in a quadruple-zeta one, in our DFT code, 3 runs (18 to 20 atoms): 90 to 137 s each on 16 vCPUs (AMD EPYC, Intel Xeon).", "CCSD(T) of a molecule or a capped cluster in a triple-zeta basis, with MP2 in a quadruple-zeta one, in our DFT code (2 atoms): 4 s on 8 vCPUs (Intel Xeon)."]}